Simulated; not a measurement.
{"property": "core-level binding energies and their shifts (XPS)", "surface": "amorphous Al₂O₃ with 7.2 OH per nm²", "species": "HfF4 (hafnium tetrafluoride), adsorbed whole. Its Hf is bonded to 3 O of the surface; 1 of its F is bonded to 1 Al of the surface. Within the slab 1 O–H bond opened and 1 O–H bond formed.", "structure_from": "r²SCAN+rVV10 in our DFT code relaxed it, after a search with a learned potential. It's the lowest structure found in which the adsorbate stays whole, and its reactions, which may lead lower, weren't searched for. In that functional it lies at -2.96 eV from the clean slab and the free adsorbate.", "series": ["Core levels after adsorption of compounds of Hf on amorphous Al₂O₃ with 7.2 OH per nm², changing the ligands", "Core levels after adsorption of the compounds MF4 on amorphous Al₂O₃ with 7.2 OH per nm², changing the central atom M", "Core levels after adsorption of HfF4 on hydroxylated amorphous oxides, changing the oxide"], "slab": "The slab was cut from a glass that the learned potential PET-MAD-S 1.6 quenched from the melt, and that r²SCAN+rVV10 relaxed to zero stress. Its lower part is held, and carries three split water molecules. That potential placed the water, and annealed the slab, and r²SCAN+rVV10 then chose among several forms. Here its cell has 36 Al, 61 O, 14 H, Hf and 4 F in all, on 1.11 nm², which makes 0.90 of the added species per nm². This is one patch of 1.1 nm² of one glass, whose sites differ from each other and from other patches'. The clean face is metastable, as a rearranged form of a slab of 111 atoms lies about 1.0 eV lower in r²SCAN+rVV10.", "definition": "A binding energy is the energy that takes one electron out of that atom's core shell, with the other electrons relaxed and the nuclei held, as in the main line of an X-ray photoelectron spectrum (XPS). It counts from the clean face's vacuum level, with the substrate's own lines held where they are on the clean face, as spectra are aligned in practice. A measured spectrum counts from the sample's Fermi level, and so lies several eV lower, so it's the distances between the lines here, the substrate's included, that compare with one. A shift is this line less the other, so that a positive one is a higher binding energy. Its initial-state part is the change in the depth of the shell's Kohn–Sham level without a hole, and its final-state part is the rest, which is negative where the hole is better screened. Satellites, multiplets and vibrations are left out.", "method": "Plane-wave PAW DFT in VASP 6.6.1, in r²SCAN, HSE06 and PBEsol, all on that one structure, with a cutoff of 450 eV, real-space projectors, Gaussian smearing of 0.05 eV, the Γ point, and the Coulomb kernel cut off across the vacuum. The PAW files are Al_GW, O, H, Hf_sv_GW and F. Each energy is the difference of two self-consistent total energies, with and without the hole (ΔSCF). The hole is spherical and has no spin, and the rest of the core is frozen. The runs have no spin. The electron leaves the slab. Our own classical correction turns the thin slab, with a hole in every cell, into a thick solid with one hole. It treats the hole as a charge in a layered dielectric (after Komsa and Pasquarello, Phys. Rev. Lett. 110, 095505, 2013), whose permittivity is the slab's own answer to a field in r²SCAN. With a hole the bands' fillings are held, with few or no empty bands, so VASP's warnings of too few bands and of their order are expected. The energy is minimised until a step gains under 3 meV, or for at most 16 steps (twice, if those still gain over 30), in PBEsol from the ground state's orbitals, and then in each other functional from the last one's. That aims at the state which grows out of the ground state, though where the hole pulls an empty level down, electrons can drift into it. Charges are Bader's, from critic2, and count the hole's own. They're only a rough guide to a shift, since a hole makes its atom's basin swell, and the border between two atoms of one element moves easily. So a species' gain of Bader electrons overstates what the hole draws from the slab, most of all where its atom is bonded to the surface. A bond here is a distance within about 0.4 Å of the sum of two covalent radii.", "scale": "The calculation gives only differences, so each functional is made to match one measured line of each element, which no shift depends on: Hf 4f7/2 at 14.2 eV from the Fermi level in hafnium (as given by the X-Ray Data Booklet), with HSE06 made to match r²SCAN on HfCl4 gas instead; F 1s at 694.31 eV in HF gas (as given by Beach, 1985); O 1s at 539.9 eV in H2O gas (as given by Ozaki et al., 2016); Al 2p3/2 at 72.7 eV from the Fermi level in aluminium (as given by Preobrajenski et al., 2021), with HSE06 made to match r²SCAN on AlCl3 gas instead. ", "known_errors": "Our lab check was on OH, water and small molecules on oxides, half of them on TiO₂. r²SCAN missed 14 measured shifts between two lines of one element in one sample by 0.30 eV on average, or 11% of their mean size (HSE06 by 0.31 eV and PBEsol by 0.29 eV), and by 1.1 at most, and had the right sign in 14 of the 14 of 0.2 eV or more. It missed 4 distances between lines of unlike elements by 0.34 eV on average, or 0.16% (HSE06 by 0.26 eV and PBEsol by 0.53 eV), and by 0.5 at most. That met our own marks. It had no case like this one, with such a species on this sort of substrate, so these values' errors may be larger. A transition metal's own line in a compound is less sure: r²SCAN missed 6 measured shifts of Ti, Cr, Fe and Co between gases by 0.45 eV on average, or 18% (HSE06 by 0.30 eV). The scale of Hf and Al is set in a metallic crystal, and carries over to other materials less well. On such scales r²SCAN's binding energies of gases were off from measurements by -0.1 to +0.1 eV for Sn, -1.2 to -0.3 eV for Ti, -1.1 to -0.3 eV for Cr, +0.3 to +0.4 eV for Fe and +0.2 to +0.9 eV for Co (at most 0.3%), and no other element was tested. A distance between such a line and another element's has that error too, and shifts between like compounds should be surer. On the molecules by which we chose the PAW files, r²SCAN's shifts differed on average from those of all-electron PySCF, whose whole core relaxes, by 0.04 eV for Hf (2%; 3 molecules; 0.25 eV in the final-state part alone), 0.03 eV for F (3%; 8 molecules; 0.01 eV in the final-state part alone), 0.03 eV for O (2%; 8 molecules; 0.05 eV in the final-state part alone) and 0.15 eV for Al (6%; 6 molecules; 0.09 eV in the final-state part alone). In tests on a few insulators and semiconductors, a line moved by 0.03 eV on average and 0.16 at most with the holes twice as far apart, at the same coverage (21 holes, in PBEsol); by 0.03 eV on average and 0.10 at most with a thicker slab (9 holes, in PBEsol); by 0.01 eV on average and 0.08 at most with a finer k-mesh (15 holes, in PBEsol); by 0.03 eV on average and 0.13 at most with a cutoff of 600 eV and exact projectors (9 holes, in r²SCAN). Between our thin slabs of one compound, the distance of the substrate's own lines from each other varies by up to about 0.4 eV (0.7 in SrTiO₃). No shift of a surface species from a free molecule was checked against measurements, and such a one also has the error of the face's vacuum level. The lines are for this coverage, and include the field of the species in the other cells. In three PBEsol tests outside metals, a quarter of the coverage moved a line by 0.14 to 0.37 eV, or 14 to 27% of the species' change to the vacuum level. A line also depends on its structure: bonds 0.02 Å shorter moved one molecule's Hf 4f by 0.22 eV.", "not_calculated": "The lines of 2 further sorts of atom in or beside the species.", "substrate": {"about": "Its own lines are of a hole on one atom near the clean slab's middle, which is only 5 Å under its outermost atoms, moved by their initial-state shifts to the mean of that element's atoms there.", "binding_energy_eV": {"Al 2p3/2": {"r²SCAN": 79.2, "HSE06": 79.16, "PBEsol": 78.93}, "O 1s": {"r²SCAN": 536.03, "HSE06": 535.99, "PBEsol": 536.04}}, "standard_deviation_of_those_atoms'_levels_in_r²SCAN_eV": {"Al": 0.38, "O": 0.44}, "electronic_permittivity_in_the_slab's_middle_in_r²SCAN": 2.8, "change_of_the_vacuum_level_from_the_clean_face's_in_r²SCAN_eV": 1.16}, "lines": [{"line": "Hf 4f7/2", "atom": "Hf1", "which_is": "Hf in HfF4, bonded to 4 F, and to 3 O of the surface", "atoms_like_it_with_itself": 1, "bond_lengths_ang": {"F": [1.92, 1.93, 1.94, 2.2], "surface O": [2.3, 2.34, 2.35]}, "height_over_the_clean_face's_outermost_heavy_atom_ang": 0.2, "binding_energy_eV": {"r²SCAN": 22.09, "HSE06": 22.13, "PBEsol": 21.65}, "shifts": [{"from": "free HfF4's Hf bonded to 4 F", "eV": {"r²SCAN": -3.12, "HSE06": -3.15, "PBEsol": -3.21}, "initial-state_part_in_r²SCAN_eV": -1.62, "final-state_part_in_r²SCAN_eV": -1.5}], "in_r²SCAN": {"bader_charge_without_and_with_the_hole_e": [2.75, 2.97], "species'_gain_of_bader_electrons_with_the_hole": 0.32, "correction_for_the_hole's_images_already_included_eV": 3.01}}, {"line": "F 1s", "atom": "F2", "which_is": "F in HfF4, bonded to Hf, and to Al of the surface", "atoms_like_it_with_itself": 1, "bond_lengths_ang": {"Hf": [2.2], "surface Al": [1.81]}, "height_over_the_clean_face's_outermost_heavy_atom_ang": -0.2, "binding_energy_eV": {"r²SCAN": 690.26, "HSE06": 690.19, "PBEsol": 690.19}, "shifts": [{"from": "free HfF4's F bonded to Hf", "eV": {"r²SCAN": -2.34, "HSE06": -2.41, "PBEsol": -2.42}, "initial-state_part_in_r²SCAN_eV": -1.52, "final-state_part_in_r²SCAN_eV": -0.82}], "in_r²SCAN": {"bader_charge_without_and_with_the_hole_e": [-0.83, -0.02], "species'_gain_of_bader_electrons_with_the_hole": 0.15, "correction_for_the_hole's_images_already_included_eV": 2.92}}, {"line": "F 1s", "atom": "F3", "which_is": "F in HfF4, bonded to Hf", "atoms_like_it_with_itself": 3, "bond_lengths_ang": {"Hf": [1.92]}, "height_over_the_clean_face's_outermost_heavy_atom_ang": 1.9, "binding_energy_eV": {"r²SCAN": 689.17, "HSE06": 689.12, "PBEsol": 689.17}, "shifts": [{"from": "free HfF4's F bonded to Hf", "eV": {"r²SCAN": -3.43, "HSE06": -3.48, "PBEsol": -3.45}, "initial-state_part_in_r²SCAN_eV": -2.42, "final-state_part_in_r²SCAN_eV": -1.01}], "in_r²SCAN": {"bader_charge_without_and_with_the_hole_e": [-0.7, 0.05], "species'_gain_of_bader_electrons_with_the_hole": 0.16, "range_of_the_like_atoms'_initial-state_shifts_from_this_one_eV": [-0.26, 0.16], "correction_for_the_hole's_images_already_included_eV": 3.19}}, {"line": "O 1s", "atom": "O4", "which_is": "surface O bonded to H and 2 Al, and to Hf of the species", "atoms_like_it_with_itself": 1, "bond_lengths_ang": {"H": [1.0], "Al": [1.84, 1.93], "species Hf": [2.35]}, "hydrogen_bonds": ["donated to O, 1.73 Å from the H"], "height_over_the_clean_face's_outermost_heavy_atom_ang": -1.4, "binding_energy_eV": {"r²SCAN": 537.32, "HSE06": 537.31, "PBEsol": 537.28}, "shifts": [{"from": "the substrate's own line", "eV": {"r²SCAN": 1.28, "HSE06": 1.32, "PBEsol": 1.24}, "initial-state_part_in_r²SCAN_eV": 0.75, "final-state_part_in_r²SCAN_eV": 0.53}], "in_r²SCAN": {"bader_charge_without_and_with_the_hole_e": [-1.5, -0.91], "correction_for_the_hole's_images_already_included_eV": 2.8}}, {"line": "Al 2p3/2", "atom": "Al5", "which_is": "surface Al bonded to 5 O, and to F of the species", "atoms_like_it_with_itself": 1, "bond_lengths_ang": {"O": [1.85, 1.86, 1.89, 1.93, 2.14], "species F": [1.81]}, "height_over_the_clean_face's_outermost_heavy_atom_ang": -1.9, "binding_energy_eV": {"r²SCAN": 79.86, "HSE06": 79.84, "PBEsol": 79.54}, "shifts": [{"from": "the substrate's own line", "eV": {"r²SCAN": 0.66, "HSE06": 0.68, "PBEsol": 0.61}, "initial-state_part_in_r²SCAN_eV": 0.45, "final-state_part_in_r²SCAN_eV": 0.21}], "in_r²SCAN": {"bader_charge_without_and_with_the_hole_e": [2.52, 2.99], "correction_for_the_hole's_images_already_included_eV": 2.73}}, {"line": "O 1s", "atom": "O6", "which_is": "surface O bonded to H and 2 Al", "atoms_like_it_with_itself": 1, "bond_lengths_ang": {"H": [1.0], "Al": [1.79, 1.8]}, "hydrogen_bonds": ["donated to O, 1.73 Å from the H"], "height_over_the_clean_face's_outermost_heavy_atom_ang": -2.5, "binding_energy_eV": {"r²SCAN": 538.1, "HSE06": 538.09, "PBEsol": 538.01}, "shifts": [{"from": "the substrate's own line", "eV": {"r²SCAN": 2.07, "HSE06": 2.1, "PBEsol": 1.96}, "initial-state_part_in_r²SCAN_eV": 1.4, "final-state_part_in_r²SCAN_eV": 0.67}], "in_r²SCAN": {"bader_charge_without_and_with_the_hole_e": [-1.56, -0.92], "correction_for_the_hole's_images_already_included_eV": 2.65}}, {"line": "O 1s", "atom": "O7", "which_is": "surface O bonded to 3 Al, and to Hf of the species", "atoms_like_it_with_itself": 1, "bond_lengths_ang": {"Al": [1.85, 1.86, 1.93], "species Hf": [2.34]}, "height_over_the_clean_face's_outermost_heavy_atom_ang": -1.8, "binding_energy_eV": {"r²SCAN": 536.02, "HSE06": 536.02, "PBEsol": 536.08}, "shifts": [{"from": "the substrate's own line", "eV": {"r²SCAN": -0.01, "HSE06": 0.03, "PBEsol": 0.03}, "initial-state_part_in_r²SCAN_eV": -0.05, "final-state_part_in_r²SCAN_eV": 0.04}], "in_r²SCAN": {"bader_charge_without_and_with_the_hole_e": [-1.61, -0.93], "correction_for_the_hole's_images_already_included_eV": 2.76}}], "agreement_of_the_functionals": {"shifts_whose_sign_they_agree_on": 6, "shifts_whose_sign_they_disagree_on": 0, "other_shifts_within_0.1_eV_of_zero_in_one_or_more": 1, "their_mean_span": "0.08 eV, or 4% of the shifts' mean size"}, "clean_face's_top_atoms'_binding_energies_in_r²SCAN_eV": ["O bonded to H and 2 Al, 1.3 Å deep: 537.32", "O bonded to H and 2 Al, 2.4 Å deep: 537.54", "Al bonded to 5 O, 1.4 Å deep: 79.40", "Al bonded to 5 O, 3.2 Å deep: 79.84", "O bonded to H and Al, 0.0 Å deep: 536.31", "O bonded to H and Al, 0.5 Å deep: 537.19", "O bonded to H and 3 Al, 2.9 Å deep: 537.35", "Al bonded to 6 O, 2.8 Å deep: 79.67", "O bonded to 3 Al, 2.8 Å deep: 535.97", "O bonded to 3 Al, 2.8 Å deep: 536.76", "Al bonded to 4 O, 3.0 Å deep: 79.31", "O bonded to 2 Al, 2.5 Å deep: 535.84"], "structure": {"about": "In Å, with z along the outward normal. The atoms with lines are numbered, and the rest of the species and the slab's nearest atoms follow.", "cell_ang": [[10.363, 0.0, 0.0], [-0.074, 10.699, 0.0], [0.0, 0.0, 24.0]], "atoms": ["Hf1 0.00 0.00 0.00", "F2 -2.14 0.34 -0.39", "F3 -0.46 -0.89 1.64", "O4 -0.47 1.64 -1.61", "Al5 -1.94 0.53 -2.17", "O6 3.50 -1.41 -2.73", "O7 -0.75 -0.89 -2.03", "F 0.00 1.68 0.96", "F 1.89 0.25 -0.34", "H -0.72 2.50 -1.16", "H 2.58 -1.77 -2.60", "Al 3.13 0.28 -3.20", "Al 4.42 -2.58 -3.74", "Al 0.49 1.88 -3.16", "Al -0.24 -2.66 -1.82", "O -3.45 -0.42 -2.64", "O -2.99 2.03 -2.68", "Al 0.14 -0.79 -3.74", "O -0.88 0.80 -4.01", "O 0.59 -2.19 -0.33", "H 0.61 -2.68 0.50", "O 1.01 -2.26 -3.17", "H 1.77 3.02 -1.46", "Al -4.33 1.02 -3.21", "O -1.76 -2.01 -4.26", "O -0.65 3.48 -3.58", "O -1.01 4.15 -0.74", "O 1.42 0.35 -3.07", "O 3.19 -3.68 -4.20", "H -0.84 4.17 0.20", "O 5.41 -1.55 -4.75", "O 1.90 2.86 -2.41", "O 3.37 0.52 -4.95"]}, "run_times": ["the ground state of a slab in VASP, in PBEsol and then r²SCAN and then HSE06, with its answer to a field (116 atoms): 968 s on 16 vCPUs (AMD EPYC).", "a core hole of a slab in VASP, in PBEsol and then r²SCAN and then HSE06, 7 runs (116 atoms): 620 to 1,179 s each on 16 vCPUs (AMD EPYC, Intel Xeon)."]}